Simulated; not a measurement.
{"formula": "Ba3Mn2O8", "space_group": "R-3m", "property": "vacancy", "of": {"defect": "O vacancy", "site": ["O", "6c", 0, 0, 0.329], "charge": 0}, "method": {"name": "r²SCAN+U (U = 1.7 eV on Mn) supercell, relaxed in a fixed cell", "program": "dft", "known_error": ""}, "notes": ["It is in an antiferromagnetic supercell of 78 atoms that repeats every 11.3 Å.", "With a U, the energy of elemental O has a shift that is fitted to measured formation enthalpies.", "In the compound the chemical potential of O is at most its element's, and wherever it is lower, the vacancy costs less by as much.", "Only the neutral defect was calculated, though in a crystal with a gap a charged one may cost less.", "An element's sites are numbered in the order in which the structure lists them.", "The remaining notes are on the crystal's structure and ground state.", "In our tests on oxides, the gap in r²SCAN with a U missed measured ones by 0.5 eV on average, and was about as often too wide as too narrow.", "r²SCAN+U can choose the wrong magnetic order, or give one to a crystal that really has none."], "caution": "Some of these results are doubtful; see the notes after them.", "values": {"formation_energy_with_its_atom_put_in_its_element_eV": 3.18, "element_as": "O₂'s fitted energy", "change_of_net_moment_muB": 2.0}, "structure": {"cell": {"a": 5.718, "c": 21.442}, "sites": [["Ba", "3a", 0, 0, 0], ["Ba", "6c", 0, 0, 0.2069], ["Mn", "6c", 0, 0, 0.4071], ["O", "6c", 0, 0, 0.329], ["O", "18h", 0.1608, 0.8392, 0.5657]], "relaxed_in": "r²SCAN+U (U = 1.7 eV on Mn)", "starting_structure": "a measured one from the Crystallography Open Database"}, "ground_state": {"method": "r²SCAN+U", "program": "dft", "energy_above_hull_meV_per_atom": 0, "magnetic_order": "antiferromagnetic"}, "notes_on_the_results": {"notes": ["Those differ slightly, which adds to the error of any difference between the runs, and can by itself fail a check.", "Of the sites that DFT relaxed, the cheapest is O1.", "Relaxing moves the nearest atom, Mn, by 0.65 Å outwards. The distances that shorten by 0.4 Å or more, to under 3.6 Å, are 1 Mn–Mn from 3.99 to 3.34 Å, 1 Mn–O from 3.76 to 3.04 Å and 2 Mn–O from 3.76 to 3.21 Å.", "The crystal's gap in r²SCAN+U is 2.13 eV, and the vacancy leaves 1.0 electrons in it, about 1.1 eV above the valence band.", "Taken as a simple anion's, the vacancy frees two electrons. A U can hold them on single atoms, so relaxations were started with them on chosen atoms, and with none chosen. In the lowest, they go mainly to 1 Mn at 1.7 Å from the empty site. The moment within that atom's sphere is 3.0 μB, against 1.5 in the crystal. Of the three starts, two ended in that state. The start with none chosen ended with them partly on 1 Mn at 1.7 Å, 0.38 eV higher, and with a net moment of 0.0 μB in the cell against the lowest's 2.0. Other placements may be lower.", "A learned potential (PET-OMat) gave DFT its first guesses. It also pushed the atoms around this vacancy to look for other minima, and the lowest that it reached in that way led DFT to the same energy as another starting structure. Also relaxed: O2, 0.06 eV higher (its largest move is O's 1.02 Å, its shortest new contact is Mn–O at 2.12 Å and its highest filled level lies about 0.6 eV above the valence band)."]}, "run_times": {"this_property": ["The learned potential PET-OMat, relaxations of a supercell with a vacancy (77 atoms, 2 defect positions): 1.9 min on 16 vCPUs (AMD EPYC).", "r²SCAN+U relaxation in a fixed cell, 10 runs (8 k-points, spin-polarised): from 76 s (78 atoms, 5 steps) to 5.3 min (77 atoms, 12 steps) on 16 vCPUs (AMD EPYC), summing to 32 min.", "r²SCAN+U single point, 2 runs (13 atoms, spin-polarised): 25 s (48 k-points) and 31 s (108 k-points) on 4 vCPUs (AMD EPYC).", "r²SCAN+U single point, 2 runs (77 atoms, 18 k-points, spin-polarised): 88 s to 1.9 min each on 16 vCPUs (AMD EPYC).", "r²SCAN+U relaxation in a fixed cell (77 atoms, 8 k-points, spin-polarised, 9 steps): 23 min on 16 vCPUs (AMD EPYC).", "Together these used 16 vCPU-hours.", "Its runs, timed or not, include those on the perfect crystal, but not any shared ones behind its element's energy."]}}